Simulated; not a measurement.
{"formula": "Rh2Pd5Pt5", "space_group": "C2/m", "property": "magnetocrystalline anisotropy and orbital moments", "method": {"name": "r²SCAN with spin–orbit coupling, in the projected form, by second variation, summed by tetrahedra, without the spins' canting", "program": "dft", "known_error": "On 20 ferromagnetic metals in our tests, given their measured structures and orders, it had the measured easy direction for 16 and the anisotropy constant within a factor of two for 10, but another order can reverse its sign. r²SCAN has no unique form for spins that can tilt. On 60 random magnets with small cells, in the DFT code but with smearing, older PAW data and coarser k-meshes, the spin–orbit part in its multicollinear form, which we trust less, differed from the projected form's by a median of 21%, and had the other sign for 6."}, "notes": ["The anisotropy field is 2K/M, the magnetic hardness is √(K/μ₀M²), and the bound on the energy product is for a coercivity as large as that field.", "With so heavy an element, second variation can be a third off a self-consistent result.", "The anisotropy is for 0 K, and includes the dipolar energy. We haven't tested the orbital moments against measurements.", "An element's sites are numbered as they come in the structure.", "The remaining notes are on the crystal's structure and ground state.", "The magnetic orders were compared without spin–orbit coupling, which is strong on Rh, and can change which is lowest.", "r²SCAN can give a metal moments that are too large, or that the real one lacks, and can choose the wrong order."], "values": {"anisotropy_constant_MJ_per_m3": 1.34, "anisotropy_energy_meV_per_magnetic_atom": 0.75, "easy_axis": "[101]", "hard_axis": "[−0.36 0 1]", "direction_is_clear_of_the_k_point_error": true, "anisotropy_field_T": 7.9, "magnetic_hardness_parameter": 3.04, "bound_on_the_energy_product_kJ_per_m3": 36, "spin_magnetisation_T": 0.43, "orbital_moments_μB": {"spins along [101]": {"Rh": 0.089, "Pd1": -0.003, "Pd2": 0.018, "Pd3": 0.006, "Pt1": 0.122, "Pt2": 0.114, "Pt3": 0.154}, "spins along b": {"Rh": 0.085, "Pd1": 0.002, "Pd2": 0.006, "Pd3": 0.012, "Pt1": 0.136, "Pt2": 0.105, "Pt3": 0.129}}}, "structure": {"cell": {"a": 11.675, "b": 3.913, "c": 8.761, "beta": 116.25}, "sites": [["Rh", "4i", 0.1708, 0, 0.4993], ["Pd", "2a", 0, 0, 0], ["Pd", "4i", 0.0822, 0, 0.745], ["Pd", "4i", 0.2508, 0, 0.2529], ["Pt", "2d", 0, 0.5, 0.5], ["Pt", "4i", 0.3344, 0, 0.0013], ["Pt", "4i", 0.4146, 0, 0.7445]], "relaxed_in": "r²SCAN", "starting_structure": "a calculated one from the Alexandria database"}, "ground_state": {"method": "r²SCAN", "program": "dft", "energy_above_hull_meV_per_atom": 21, "magnetic_order": "ferromagnetic"}, "notes_on_the_results": {"notes": ["Spin–orbit coupling is added to the collinear state by second variation. In r²SCAN the spin moments within atomic spheres are Rh 1.28, Pd1 0.28, Pd2 0.44, Pd3 0.45, Pt1 0.50, Pt2 0.35, Pt3 0.51 μB. The magnetic atoms are taken to be those of Rh.", "The easiest direction is [101]. Spins along b cost 0.75 meV per magnetic atom more, and along [−0.36 0 1], the hardest, 3.25. The barrier between the first two is K = 1.34 MJ/m³, to within about 0.26 from the k-points and how they are summed.", "In meV per magnetic atom, the energy along b less that along [101] is made of +0.47 from spin–orbit coupling in second variation with smearing, +0.29 from removing the smearing and +0.00 from the dipolar fields between the atoms (without a sample's shape). Half the change in each element's spin–orbit energy is Rh +0.27, Pd −0.33, Pt +0.38. That splits what two elements cause together equally between them, and would add up to the first part if second order were exact. Here the shares add up to +0.31, which is far from it, so they are at best a rough guide to which element causes the anisotropy.", "Orbital moments are means over a site's atoms, projected on orthogonalised (Löwdin) atomic orbitals, in second variation, and positive where parallel to the atom's spin.", "The dipolar part is summed over the spin density of the run without spin–orbit coupling. It leaves out each atom's field on itself, taking an atom to be all the points that lie nearest to it.", "In its projected form, r²SCAN sees the spin density only along the direction that is being tested, so a tilt of the spins away from that direction has no exchange field. Symmetry lets the spins cant when they lie along some of these directions. The projected form leaves out the energy of that canting, which can exceed the whole anisotropy, and reverse its sign.", "The finest k-mesh has 6,480 points. The directions' energies are summed on it by tetrahedra, which have no smearing but converge more slowly with the k-mesh. The density, the spin and orbital moments and the elements' shares have a Gaussian smearing of 0.1 eV. The PAW data and the cutoff, of 627 eV, are the defaults of the DFT code."]}, "run_times": {"this_property": ["r²SCAN single point (12 atoms, 240 k-points, spin-polarised): 73 s on 8 vCPUs (Intel Xeon).", "NumPy and SciPy, dipolar sum over the spin density: 8 s on 8 vCPUs (Intel Xeon).", "r²SCAN single point with force-theorem magnetic anisotropy, continued from the converged state, 2 runs (12 atoms, 240 k-points, spin-polarised): 12 min (1,920-point k-mesh for the non-self-consistent bands) and 27 min (6,480-point k-mesh for the non-self-consistent bands) on 8 vCPUs (Intel Xeon).", "Together these used 5.4 vCPU-hours."]}}